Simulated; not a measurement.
{"formula": "TaMoN", "space_group": "P4/nmm", "property": "dilute substitutional solute", "of": {"solute": "Ba"}, "method": {"name": "r²SCAN supercell, relaxed in a fixed cell and corrected for its strain", "program": "dft", "known_error": "In pure non-magnetic metals, plain r²SCAN missed 22 measured heats of solution by 0.13 eV on average and up to 0.5, 32 changes of volume by 0.6 Å³ and up to 3.8, with transition metals' the worst, and 18 bindings with a vacancy by 0.07 eV and up to 0.2, and all three heats at saturation were 0.3 to 0.7 eV too high; no compound was checked."}, "notes": ["One atom of Ba took the place of one of Ta or Mo or N in a supercell of 60 atoms that repeats every 9.7 Å, and the atoms were relaxed in the fixed cell. Each of three unlike sites was calculated.", "The values leave out spin–orbit coupling."], "values": {"replaces": "Ta", "heat_of_solution_from_its_element_eV": 3.93, "chemical_potential_of_the_replaced_atom_for_that_heat_from_its_element_eV": -1.63, "heat_of_solution_at_saturation_eV": 5.44, "change_of_volume_Å3_per_solute_atom": 15.0}, "structure": {"origin_choice": 2, "cell": {"a": 3.077, "c": 7.813}, "sites": [["Ta", "2c", 0.25, 0.25, 0.1663], ["Mo", "2c", 0.25, 0.25, 0.597], ["N", "2c", 0.25, 0.25, 0.8768]], "relaxed_in": "r²SCAN", "starting_structure": "a measured one from the Crystallography Open Database"}, "ground_state": {"method": "r²SCAN", "program": "dft", "energy_above_hull_meV_per_atom": 19, "magnetic_order": "none"}, "notes_on_the_results": {"notes": ["Its heat of solution on Ta is 3.93 eV, counted from bcc Ba (space group Im-3m). That is for the growth of the host that favours the solute most, with a chemical potential, counted from the element at 0 K, of −1.63 eV for Ta, in equilibrium with elemental Mo, solid TaN from the Materials Project and solid Mo₅N₆ (structure by analogy). The heat would be 7.64 eV on Mo and 13.75 eV on N, in the growth that favours each. So those differences needn't be site preferences. The Ba prefers the site of Ta to that of Mo by 3.71 eV where the host is grown poorest in Ta or Mo, and the site of Ta to that of Mo by 2.67 eV where it is poorest in N. At saturation the heat on Ta is 5.44 eV, with chemical potentials, counted from the elements at 0 K, of −1.48 eV for Ba and −1.59 eV for Ta, in equilibrium with solid TaN from the Materials Project and solid Ba₂TaN₃ from the Materials Project. The higher the heat at saturation, the less dissolves.", "With the Ba on Ta, relaxing moves the nearest atoms: 5 N by 0.24 Å outwards. The Ba ends 0.04 Å off the site, and as nearest neighbours has 5 N at 2.44 Å. By the cell's stress and the host's bulk modulus, each atom of Ba would swell the crystal by 15.0 Å³, or 122% of a mean atom's volume. For the fixed cell's strain, 0.20 eV has been taken off its energy there. For a large misfit, larger cells changed the heats by up to 0.2 eV in our three tests, and may change them by more. This state has no moments, and no run started with one on the solute.", "On Mo the Ba would change the volume by +8.2 Å³, and has 4 Mo at 2.57 Å and 1 N at 2.62 Å. On N it would change the volume by +23.8 Å³, and has 5 Ta at 2.55 to 2.58 Å, 1 Mo at 2.56 Å and 8 N at 2.78 to 3.06 Å.", "No site between the atoms was calculated. Each cell was relaxed again after the Ba had been pushed 0.3 Å off its place, so that no symmetry could hold it. That gained no more than 0.02 eV. A lower form may still have been missed. Zero-point motion and the entropy of vibrations are left out."]}, "run_times": {"this_property": ["Choice of a supercell: 3 s on 16 vCPUs (AMD EPYC).", "r²SCAN single point (6 atoms, 2,000 k-points): 20 s on 4 vCPUs (Intel Xeon 6975P-C).", "r²SCAN single point, 2 runs (6 atoms, 2,000 k-points): 19 to 21 s each on 4 vCPUs (AMD EPYC).", "r²SCAN single point, 6 runs (60 atoms): from 34 s (3×3×3 k-mesh, spin-polarised) to 1.8 min (200 k-points) on 16 vCPUs (AMD EPYC), summing to 6.7 min.", "r²SCAN relaxation in a fixed cell, 9 runs (60 atoms, 3×3×3 k-mesh): from 24 s (5 steps) to 91 s (6 steps) on 16 vCPUs (AMD EPYC), summing to 8.0 min.", "Together these used 4.0 vCPU-hours.", "Its runs, timed or not, include those on the perfect crystal, but not any shared ones behind its elements' energies and its competing phases."]}}